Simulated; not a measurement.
{"formula": "La2RhPt3Sb4", "space_group": "P-4m2", "property": "electric field gradients and quadrupole couplings", "method": {"name": "r²SCAN", "program": "dft", "known_error": "These runs use's own PAW data, which differ from the ground state's."}, "notes": ["The gradients are for atoms at rest. Vzz is the tensor's principal value of largest size. A coupling is the size of eQVzz/h, for the isotope's tabulated quadrupole moment Q (Stone, IAEA, INDC(NDS)-0833, 2021). A site's number counts its element's sites in the structure's order.", "Spin–orbit coupling is left out, which can move the gradients at and beside Pt and Sb. In our tests it moved some heavy elements' by next to nothing, and Bi's in Bi₂Se₃ by over half."], "caution": "Some of these results are doubtful; see the notes after them.", "values": {"sites": {"La": {"Vzz_1e21_V_per_m2": 1.22, "asymmetry": 0.4, "isotope": "139La", "quadrupole_coupling_size_MHz": 6.06, "highest_NQR_line_MHz": 1.28}, "Rh": {"Vzz_1e21_V_per_m2": -3.15, "asymmetry": 0.0}, "Pt1": {"Vzz_1e21_V_per_m2": -8.78, "asymmetry": 0.0, "Vzz_axis": "along c"}, "Pt2": {"Vzz_1e21_V_per_m2": -4.54, "asymmetry": 0.21, "Vzz_axis": "along c (towards a neighbouring Sb)"}, "Sb1": {"Vzz_1e21_V_per_m2": -12.7, "asymmetry": 0.0, "isotope": "121Sb", "quadrupole_coupling_size_MHz": 166, "highest_NQR_line_MHz": 49.9}, "Sb2": {"Vzz_1e21_V_per_m2": -13.8, "asymmetry": 0.0, "isotope": "121Sb", "quadrupole_coupling_size_MHz": 181, "highest_NQR_line_MHz": 54.2}, "Sb3": {"Vzz_1e21_V_per_m2": -6.26, "asymmetry": 0.35, "isotope": "121Sb", "quadrupole_coupling_size_MHz": 82.3, "highest_NQR_line_MHz": 24.1}}}, "structure": {"cell": {"a": 4.663, "c": 10.468}, "sites": [["La", "2g", 0, 0.5, 0.2377], ["Rh", "1a", 0, 0, 0], ["Pt", "1b", 0.5, 0.5, 0], ["Pt", "2g", 0, 0.5, 0.6251], ["Sb", "1c", 0.5, 0.5, 0.5], ["Sb", "1d", 0, 0, 0.5], ["Sb", "2g", 0, 0.5, 0.8747]], "relaxed_in": "r²SCAN", "starting_structure": "a calculated one from the Alexandria database"}, "ground_state": {"method": "r²SCAN", "program": "dft", "energy_above_hull_meV_per_atom": 49, "magnetic_order": "none"}, "notes_on_the_results": {"notes": ["By Löwdin's projections in the DFT code, Pt1's d orbitals hold 9.10 electrons, and dxy + dx²−y² − (dxz + dyz)/2 − dz² is +0.02, with z along the axis of Vzz; Pt2's d orbitals hold 9.07 electrons, and dxy + dx²−y² − (dxz + dyz)/2 − dz² is −0.01, with z along the axis of Vzz. These counts move charge from anions to cations, so they compare only between sites with like neighbours, and to about 0.03 electron. A positive imbalance makes Vzz more positive, but uneven p orbitals, which aren't counted, often outweigh it.", "The gradient at Pt1 and Pt2 is what is left of large parts that cancel.", "At La, Rh, Sb1, Sb2 and Sb3, a coarser mesh of k-points may change the gradient by up to a quarter, or by 0.04 × 10²¹ V/m² where it is small.", "We haven't compared a gradient at Pt1 and Pt2 with measurement, so the known error doesn't cover it."]}, "run_times": {"this_property": ["r²SCAN single point with electric field gradients (10 atoms, 1,690 k-points): 2.6 min on 4 vCPUs (Intel Xeon).", "r²SCAN single point with electric field gradients on a coarser k-mesh as a check (10 atoms, 784 k-points): 4.5 min on 4 vCPUs (Intel Xeon).", "r²SCAN single point (10 atoms, 384 k-points): 43 s on 4 vCPUs (AMD EPYC).", "Together these used 31 vCPU-minutes."]}}